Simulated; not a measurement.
{"property": "adsorption energy", "adsorbate": "B(OiPr)3", "adsorbate_name": "triisopropoxyborane", "adsorbate_formula": "C9H21BO3", "surface": "bare Cu(111)", "series": ["Adsorption of compounds of B on bare Cu(111), changing the ligands", "Adsorption of B(OiPr)3 on the metals, nitrides and oxides that meet in selective deposition, changing the surface"], "definition": "The energy of the slab with one adsorbate, less those of the relaxed clean slab and the free adsorbate, so that a negative one means binding. It has no zero-point, thermal or spin–orbit term.", "method": "Plane-wave PAW DFT, with a dipole correction and Gaussian smearing of 0.2 eV, extrapolated to none. r²SCAN+rVV10 relaxed the slabs at a cutoff of 570 eV with a shifted 2×2 mesh, and their energies are single points with a shifted 3×3 mesh. rev-vdW-DF2 and vdW-DF2 each relaxed the lowest structure and its references again, with no search of its own (so a looser form may be lower in it) and with the slab scaled to its own lattice, at 510 eV (570 for vdW-DF2). The free adsorbate is in a box, at Γ with 0.01 eV of smearing, relaxed from a conformer that the learned potential OrbMol chose. The DFT code's cutoffs are the middle of a smooth edge, and its single points have its search for lower electronic states. The slab's runs have no spin.", "slab": "The slab was cut from the bulk crystal, with 4 atomic layers. The lowest 2 are held at the bulk's places. Its pattern was then repeated in a wider cell. Its cell has 108 Cu, and one adsorbate on one side, which is 0.67 per nm².", "search": "The learned potential PET-MAD with D3 and another learned potential proposed poses from 240 starts and 48 further moves. DFT took a few steps in 10 trials, and went on to relax 4. The search was for the whole molecule, and didn't look for its reactions, whose products may lie much lower. Starts were put in contact, so a barrier may lie between the gas and a structure here.", "known_errors": "Against 16 measured energies of NH₃ and small organic molecules on Cu, Ag, Au and Pt, r²SCAN+rVV10 failed our check. It missed them by 0.22 eV on average (31% of their mean), always binding too strongly, and changes between like cases by 0.22 eV (42%). The other methods' errors in the energies were 11% in rev-vdW-DF2, 34% in vdW-DF2 and 55% in RPBE (4 cases). None of those adsorbates had B. Against the RPA on its own structures, on Cu, Ru, Mo and TiN, r²SCAN+rVV10 bound molecules more strongly by 0.42 eV on average (44%, in 38 cases), and atoms and radicals by 0.45 eV (12%, in 17). rev-vdW-DF2 did so by 21% and 13%. In 70 random cases, two searches that were at least as thorough as this one differed by over 0.05 eV in five (by up to 1.2 eV, or about 50%), and in a sixth only one of them found a minimum with the molecule whole. So a lower structure is missed in a few per cent or more. In 25 cases, 1.3 to 2 times the area moved the energy by 0.02 eV on average (1%), and 0.19 at most. On ten metallic faces two more held layers moved CO's and O's energies by 0.06 eV on average (2%), and by 0.13 at most.", "adsorption_energy_eV": {"r²SCAN+rVV10": -1.07, "rev-vdW-DF2": -0.79, "vdW-DF2": -0.68}, "agreement": "The 3 functionals agree on the sign. They span 0.39 eV, or 36% of r²SCAN+rVV10's value.", "log10_of_the_desorption_rate_per_s": {"about": "Only an estimate, which takes the binding energy for the barrier. Its prefactor of 1e16 per second is assumed, and could be off by two or three powers of ten. Each 0.1 eV of error in the energy is about another, and r²SCAN+rVV10 mostly binds too strongly, so the true rate is probably higher, and may lie outside the range. A reaction may come first.", "150 °C": {"r²SCAN+rVV10": 3, "range_over_the_functionals": [3, 8]}, "300 °C": {"r²SCAN+rVV10": 7, "range_over_the_functionals": [7, 10]}}, "in_r²SCAN+rVV10": {"geometry": {"about": "A bond here is a distance within 0.4 Å of the sum of two covalent radii, or 0.3 Å with H, and a partial one within about 0.7 Å.", "binding": "Its H is near enough to the surface's Cu for a long or partial bond.", "bonds_to_the_surface": {"adsorbate H (which had bonds to 1 C) to surface Cu": {"ang": [2.29], "bond_index_ICOBI": [0.02]}}, "height_of_its_lowest_B_over_the_outermost_Cu_ang": 3.14, "its_most_changed_bonds_free_and_adsorbed_ang": {"C–H": [[1.095, 1.105], [1.095, 1.104], [1.095, 1.104], [1.09, 1.098]]}, "largest_move_in_the_slab_but_for_H_ang": {"Cu": 0.02}, "shortest_distance_to_its_periodic_images_ang": 5.18}, "parts_of_the_energy_eV": {"straining_the_slab": 0.0, "straining_the_adsorbate": 0.15, "between_its_periodic_images_without_the_slab": -0.01, "joining_the_two_in_those_shapes": -1.21}, "rVV10's_term_within_the_whole_eV": -0.82, "bader_charges_e": {"net_on_the_adsorbate's_atoms": -0.09, "at_its_closest_bonds_before_and_after": {"adsorbate H (which had bonds to 1 C)": [-0.01, -0.02], "surface Cu": [-0.03, 0.0]}}, "dipole_of_the_free_adsorbate_debye": 0.06, "work_function_clean_and_covered_eV": [4.94, 4.22], "d_band_centre_of_the_clean_site_from_the_fermi_level_eV": {"Cu": -2.6}, "other_relaxed_structures": [{"binding": "No atom of it is within bonding distance of the surface, and it has no ordinary hydrogen bond.", "energy_from_the_same_zero_eV": -1.01}, {"binding": "Its H is near enough to the surface's Cu for a long or partial bond.", "closest_bonds": ["adsorbate H (which had bonds to 1 C) to surface Cu, 2.31 Å"], "energy_from_the_same_zero_eV": -1.01}, {"binding": "1 of its O is bonded to 1 Cu of the surface.", "closest_bonds": ["adsorbate O (which had bonds to 1 C and 1 B) to surface Cu, 2.19 Å"], "energy_from_the_same_zero_eV": -0.93}], "structure": {"about": "In Å, from the slab's nearest atom, with z along the outward normal.", "cell_ang": [[13.081, 0.0, 0.0], [-6.541, 11.329, 0.0], [0.0, 0.0, 30.0]], "adsorbate": ["B -0.71 3.80 3.15", "C -2.17 6.01 4.66", "C -2.58 5.40 3.32", "C -4.08 5.29 3.20", "O -2.05 4.07 3.16", "H -2.53 5.37 5.47", "H -2.64 6.99 4.77", "H -1.10 6.12 4.73", "H -2.18 6.03 2.51", "H -4.55 6.28 3.18", "H -4.35 4.76 2.28", "H -4.49 4.71 4.04", "C 1.95 3.96 4.63", "C 1.61 4.62 3.31", "C 2.25 5.98 3.20", "O 0.20 4.82 3.15", "H 1.52 2.96 4.70", "H 3.03 3.88 4.74", "H 1.56 4.56 5.46", "H 1.96 3.97 2.48", "H 3.34 5.91 3.18", "H 1.93 6.49 2.28", "H 1.96 6.61 4.04", "C -0.31 0.14 3.20", "C -1.17 1.38 3.33", "C -1.87 1.43 4.68", "O -0.28 2.50 3.15", "H 0.40 0.08 4.03", "H -0.93 -0.76 3.20", "H 0.27 0.16 2.27", "H -1.91 1.40 2.52", "H -1.13 1.45 5.48", "H -2.51 2.31 4.76", "H -2.49 0.54 4.80"], "nearest_atoms_of_the_slab": ["Cu 0.00 0.00 0.00", "Cu -4.37 5.04 0.00", "Cu 2.18 6.31 0.00", "Cu 2.19 3.78 0.01", "Cu -2.18 6.31 0.01", "Cu -2.19 1.26 0.01", "Cu 0.00 2.52 0.03", "Cu 0.00 5.05 0.03", "Cu -2.18 3.78 0.03", "Cu 2.19 1.26 0.01", "Cu 0.00 7.57 0.01", "Cu -4.37 2.52 0.01", "Cu 2.18 8.82 0.01", "Cu 2.18 -1.26 0.01", "Cu -6.55 3.78 0.01", "Cu -4.36 7.56 0.00", "Cu 4.36 5.04 0.00", "Cu -2.19 -1.26 0.00", "Cu 4.36 7.56 0.01", "Cu -6.55 6.30 0.01", "Cu 0.00 -2.52 0.01", "Cu 4.36 2.52 0.01", "Cu -2.18 8.82 0.01", "Cu -4.37 0.00 0.01"]}}, "as_the_other_functionals_relaxed_it": {"rev-vdW-DF2": {"lattice_longer_by_percent": 1.3, "binding": "No atom of it is within bonding distance of the surface, and it has no ordinary hydrogen bond.", "distance_from_its_H_to_Cu_ang": 2.4}, "vdW-DF2": {"lattice_longer_by_percent": 5.4, "binding": "No atom of it is within bonding distance of the surface, and it has no ordinary hydrogen bond.", "distance_from_its_H_to_Cu_ang": 2.64}}, "orbital_levels_from_the_vacuum_eV": {"about": "An empty level within 1.2 eV of the vacuum is left out.", "r²SCAN+rVV10": {"free_adsorbate": {"highest_filled": -6.68}}}, "runs_below": "They are those on the slab with its adsorbate, and any that ran out of memory. The references' had like inputs, and are left out with their warnings. The first steps were stopped after six on purpose, which the DFT code can call a failure.", "run_times": ["relaxations with a learned potential, and not DFT (142 atoms): 41 s on one shared H100.", "search for poses with the learned potential PET-MAD-S 1.6.0 and D3 (142 atoms): 2,443 s on 16 vCPUs (AMD EPYC).", "r²SCAN+rVV10 first steps from several poses in the DFT code, 3 runs (142 atoms): 1,245 to 2,255 s each on 8 vCPUs (AMD EPYC).", "r²SCAN+rVV10 relaxation, 4 runs (142 atoms): 326 to 1,563 s each on 8 vCPUs (AMD EPYC, Intel Xeon).", "r²SCAN+rVV10 single point, 4 runs (142 atoms): 596 to 1,220 s each on 16 vCPUs (AMD EPYC, Intel Xeon).", "rev-vdW-DF2 relaxation (142 atoms): 873 s on 8 vCPUs (AMD EPYC).", "rev-vdW-DF2 single point (142 atoms): 262 s on 16 vCPUs (AMD EPYC).", "run in the DFT code that needed more memory: 165 s on 8 vCPUs (AMD EPYC).", "vdW-DF2 relaxation (142 atoms): 743 s on 16 vCPUs (AMD EPYC).", "vdW-DF2 single point (142 atoms): 158 s on 32 vCPUs (AMD EPYC)."]}